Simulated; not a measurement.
{"formula": "GdFe4P12", "space_group": "Im-3", "property": "electric field gradients and quadrupole couplings", "method": {"name": "r²SCAN", "program": "dft", "known_error": "In our tests on 74 crystals, none a known magnet or with a U, 83 quadrupole couplings lay typically 10% from the measured ones, but small ones can be far off, and in four salts with nearly degenerate d orbitals Fe's Mössbauer splittings were mostly 1.6 to 3 times too large."}, "notes": ["The gradients are for atoms at rest. Vzz is the tensor's principal value of largest size.", "Spin–orbit coupling is left out, which can move the gradients at and beside Gd. In our tests it moved some heavy elements' by next to nothing, and Bi's in Bi₂Se₃ by over half.", "The gradients are those of the magnetic state, whose order, uneven filling of the orbitals or slight distortion can give a site a gradient or an asymmetry that the structure's symmetry forbids. Where it makes a site's atoms differ, the largest is given.", "The remaining notes are on the crystal's structure and ground state.", "r²SCAN puts the magnetic metals Cr, Fe and Co too low in energy beside many of their compounds, so one that has been made can seem unstable, most of all where that element is among its competing phases.", "r²SCAN can choose the wrong magnetic order in a metal."], "caution": "Some of these results are doubtful; see the notes after them.", "values": {"sites": {"Gd": {"Vzz_1e21_V_per_m2": 0.0}, "Fe": {"Vzz_1e21_V_per_m2": 3.51, "asymmetry": 0.0, "Vzz_axis": "along ⟨111⟩"}, "P": {"Vzz_1e21_V_per_m2": -5.52, "asymmetry": 0.66}}}, "structure": {"cell": {"a": 7.765}, "sites": [["Gd", "2a", 0, 0, 0], ["Fe", "8c", 0.25, 0.25, 0.25], ["P", "24g", 0, 0.1501, 0.3522]], "relaxed_in": "r²SCAN", "starting_structure": "a measured one from the Crystallography Open Database"}, "ground_state": {"method": "r²SCAN", "program": "dft", "energy_above_hull_meV_per_atom": 16, "magnetic_order": "ferromagnetic"}, "notes_on_the_results": {"notes": ["Among the atoms of Fe, Vzz lies along 4 different directions.", "By Löwdin's projections, Fe's d orbitals hold 7.11 electrons, and dxy + dx²−y² − (dxz + dyz)/2 − dz² is −0.01, with z along the axis of Vzz. These counts move charge from anions to cations, so they compare only between sites with like neighbours, and to about 0.03 electron. A positive imbalance makes Vzz more positive, but uneven p orbitals, which aren't counted, often outweigh it.", "At P, a coarser mesh of k-points may change the gradient by up to a quarter, or by 0.04 × 10²¹ V/m² where it is small."]}, "run_times": {"this_property": ["r²SCAN single point with electric field gradients, 2 runs (17 atoms, spin-polarised): 31 s (8×8×8 k-mesh) and 55 s (864 k-points) on 16 vCPUs (AMD EPYC).", "r²SCAN single point (17 atoms, 8×8×8 k-mesh, spin-polarised): 47 s on 16 vCPUs (AMD EPYC).", "Together these used 35 vCPU-minutes."]}}